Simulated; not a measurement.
{"formula": "HgCoCl4", "space_group": "P-42c", "property": "Bader charges", "method": {"name": "r²SCAN+U+rVV10 (U = 2.3 eV on Co), with Bader's analysis of the density", "program": "our DFT code", "known_error": "In our tests on over 100 crystals, our DFT code's and VASP's mean charges of an element differed by 0.01 e in the median, and by about 0.3 e at most, in perchlorates, where our DFT code's match a calculation with all the electrons."}, "notes": ["A Bader charge is not an oxidation state: in a salt it's usually smaller, and in an alloy it also counts how the atoms share the space.", "Our own script averages the atoms' charges, and gives any maximum of the density on a bond between two like atoms of a non-metal or metalloid to those atoms.", "The values leave out spin–orbit coupling.", "The remaining notes are on the crystal's structure and ground state.", "In our tests on five chlorides and bromides, the gap in r²SCAN with a U was up to 1.5 eV too narrow.", "r²SCAN+U+rVV10 can choose the wrong magnetic order, or give one to a crystal that really has none."], "caution": "The crystal's structure or ground state is in some doubt; see the notes after the results.", "values": {"mean_charges_e": {"Hg": 0.9, "Co": 1.23, "Cl": -0.53}, "mean_basin_volumes_Å3": {"Hg": 24.4, "Co": 12.8, "Cl": 30.6}}, "structure": {"cell": {"a": 5.38, "c": 11.021}, "sites": [["Hg", "2e", 0, 0, 0], ["Co", "2b", 0.5, 0, 0.25], ["Cl", "8n", 0.2645, 0.2707, 0.6337]], "relaxed_in": "r²SCAN+U+rVV10 (U = 2.3 eV on Co)", "starting_structure": "a calculated one from the Alexandria database"}, "ground_state": {"method": "r²SCAN+U+rVV10", "program": "our DFT code", "energy_above_hull_meV_per_atom": 80, "magnetic_order": "ferromagnetic", "kind_of_order_is_decided_in_this_method": false}, "notes_on_the_results": {"notes": ["The remaining notes are on the crystal's structure and ground state.", "The magnetic order is undecided, since the lowest states are too close to rank with confidence.", "The gap depends on the order: in r²SCAN+U+rVV10 and on the same k-points, another state, with opposed spins and no net moment, has a gap that is 0.19 eV wider."]}, "run_times": {"this_property": ["Our DFT code, r²SCAN+U+rVV10 single point with Bader charges (12 atoms, 128 k-points, spin-polarised): 42 s on 16 vCPUs (Intel Xeon)."]}}